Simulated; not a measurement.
{"formula": "RbMgZrSe3", "space_group": "P2_1/m", "property": "relaxed structure and formation energy", "method": {"name": "r²SCAN+rVV10", "program": "dft", "known_error": "On compounds with a large volume per atom in our tests, it missed measured formation enthalpies by 0.06 eV per atom and volumes by 1.7% on average. Its competing phases and elements may have used any of our builds. Put on one zero, their energies agreed within 0.13 meV per atom in nine of ten, but about one magnetic run in fifty ended in another state."}, "notes": ["A learned potential took the relaxation's first steps, and DFT finished it. No distortion of lower symmetry was looked for, except any that an order of spins or orbitals brings, so the crystal may be unstable against one.", "The hull is built from a list of measured and predicted phases of these elements, in the same method. Most of those were relaxed by a learned potential and then loosely by DFT, which in a few left the potential's cell as it was.", "In our tests the cohesive energies of 22 transition metals missed by 0.4 eV per atom on average, and a compound carries its elements' errors in proportion.", "A label such as Se1 counts that element's sites, in the structure's order.", "The formation energy is relative to bcc Rb, hcp Mg, ω-Zr (lower in r²SCAN+rVV10 than its usual form) and trigonal Se.", "Our list of phases has no other structure of this formula, so none was compared.", "r²SCAN+rVV10 can give a metal moments that are too large, or that the real one lacks, and can choose the wrong order."], "caution": "Some of these results are doubtful; see the notes after them.", "values": {"formation_energy_eV_per_atom": -1.489, "energy_above_hull_meV_per_atom": 69, "cohesive_energy_eV_per_atom": 4.28, "band_gap_eV": 0.0, "states_at_fermi_level_per_eV_per_atom": 0.09, "unenhanced_sommerfeld_coefficient_mJ_per_K2_per_mol_of_atoms": 0.22, "density_g_per_cm3": 4.3, "volume_Å3_per_atom": 28.21, "magnetic_order": "antiferromagnetic", "kind_of_order_is_decided_in_this_method": false, "net_moment_μB_per_formula_unit": 0.0, "dimensions_of_bonding": 3, "is_polar": false, "nearest_neighbours_Å": {"Mg–Se": 2.49, "Zr–Se": 2.66, "Rb–Se": 3.39}, "neighbours": {"Rb": "7 Se at 3.39 to 3.60 Å", "Mg": "4 Se (1 at 2.49, 2 at 2.52 and 1 at 2.63 Å) [MgSe₄ tetrahedron]", "Zr": "6 Se at 2.66 to 3.13 Å and 2 Zr at 3.46 Å [ZrSe₆ octahedron, uneven bonds, angles 81 to 100°]", "Se1": "1 Mg at 2.49 Å, 2 Zr at 2.81 Å and 3 Rb (1 at 3.43 and 2 at 3.55 Å)", "Se2": "3 Zr (1 at 2.66 and 2 at 2.72 Å) and 2 Rb at 3.39 Å", "Se3": "3 Mg (2 at 2.52 and 1 at 2.63 Å), 1 Zr at 3.13 Å and 2 Rb at 3.60 Å"}, "shortest_distances_of_other_pairs_Å": {"Mg–Mg": 3.08, "Mg–Zr": 3.49}, "lowest_mixture_of_other_formulas": [{"formula": "Rb2Zr3Se6", "space_group": "C2/m", "share_of_atoms": 0.458, "formation_energy_eV_per_atom": -1.62, "structure_is_from": "Alexandria"}, {"formula": "Rb2Mg3Se4", "space_group": "Ibam", "share_of_atoms": 0.375, "formation_energy_eV_per_atom": -1.493, "structure_is_by_analogy": true}, {"formula": "MgSe", "space_group": "Fm-3m", "share_of_atoms": 0.083, "formation_energy_eV_per_atom": -1.473, "structure_is_from": "the Materials Project"}, {"formula": "ZrSe", "space_group": "P-6m2", "share_of_atoms": 0.083, "formation_energy_eV_per_atom": -1.592, "structure_is_from": "the Materials Project"}], "energy_above_that_mixture_meV_per_atom": 69}, "structure": {"cell": {"a": 9.035, "b": 4.046, "c": 9.933, "beta": 111.23}, "sites": [["Rb", "2e", 0.2092, 0.25, 0.2438], ["Mg", "2e", 0.0918, 0.25, 0.6174], ["Zr", "2e", 0.6452, 0.25, 0.1173], ["Se", "2e", 0.1373, 0.25, 0.8802], ["Se", "2e", 0.5284, 0.25, 0.8299], ["Se", "2e", 0.7877, 0.25, 0.4551]], "relaxed_in": "r²SCAN+rVV10", "before_relaxation": {"source": "a calculated one from the Open Quantum Materials Database", "space_group": "P2_1/m", "cell": {"a": 9.169, "b": 4.069, "c": 10.124, "beta": 112.17}, "sites": [["Rb", "2e", 0.2105, 0.25, 0.243], ["Mg", "2e", 0.0918, 0.25, 0.617], ["Zr", "2e", 0.6461, 0.25, 0.1185], ["Se", "2e", 0.1373, 0.25, 0.8777], ["Se", "2e", 0.527, 0.25, 0.8325], ["Se", "2e", 0.787, 0.25, 0.4535]]}}, "notes_on_the_results": {"notes": ["The states at the Fermi level are averaged over about 0.1 eV. Its bands overlap so little that this average may be what gives it most of them, so they and the Sommerfeld coefficient are only rough.", "Through its 4 Se, Mg shares edges with 2 Mg and 2 Zr, and corners with 2 Mg (Mg–Se–Mg 107°) and 1 Zr. Through its 6 Se, Zr shares edges with 2 Mg and 4 Zr, and a corner with 1 Mg. That count leaves out Rb.", "The magnetic order is undecided, since the lowest states are too close to rank with confidence.", "It has no gap, as the valence and conduction bands overlap, by at least 0.03 eV.", "Its bands, in r²SCAN+rVV10, touch or overlap only slightly, and that functional can close a real gap."]}, "run_times": {"relaxation_and_ground_state": ["The learned potential PET-MAD, first guess at the structure, which DFT may not use (12 atoms): 22 s on 4 vCPUs (AMD EPYC).", "r²SCAN+rVV10 single point (12 atoms, 32 k-points, spin-polarised): 27 s on 4 vCPUs (Intel Xeon).", "r²SCAN+rVV10 single point, 18 runs: from 4 s (12 atoms, 144 k-points, light settings) to 46 s (24 atoms, 140 k-points, spin-polarised) on 16 vCPUs, summing to 6.5 min.", "r²SCAN+rVV10 relaxation (12 atoms, 120 k-points, spin-polarised, 6 steps): 39 s on 16 vCPUs (Intel Xeon).", "r²SCAN+rVV10 single point (12 atoms, 144 k-points, spin-polarised, light settings): 17 min on 16 vCPUs (Intel Xeon).", "r²SCAN+rVV10 single point with band energies, 4 runs (24 atoms, 140 k-points, spin-polarised): from 29 s (bands at 14 k-points) to 76 s (bands at 40 k-points) on 16 vCPUs, summing to 3.5 min.", "Together these used 7.3 vCPU-hours."]}}